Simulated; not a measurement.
{"formula": "MgCrF6", "space_group": "P312", "property": "magnetic ordering temperature, exchange couplings and magnons", "method": {"name": "r²SCAN+U (U = 1 eV on Cr) fit to collinear orders' energies, with a classical Monte Carlo", "program": "The DFT code and UppASD 6.0.2", "known_error": "On oxides and fluorides with a U it was mostly too low, and came within a quarter of the measured ordering temperature for 7 of 9 in our first test but only 1 of 11 in a second, where it gave 0.1 to 2 times the measured one, and it was far too high for a ferromagnetic iodide."}, "notes": ["These values belong to the calculated collinear order, which may well not be the real one, and another order would have others.", "The couplings are from the energies of collinear orders, with the relaxed crystal held. 18 runs were made, in cells of up to 32 atoms. The k-meshes have 30 to 75 points.", "The magnons are from linear spin-wave theory without anisotropy.", "The Curie–Weiss temperature is much rougher than an ordering temperature, and can have the wrong sign where couplings compete.", "A coupling's neighbours are the number of such pairs that an atom of its first site has, on average.", "With the same couplings, quantum spins S would have mean-field and Curie–Weiss temperatures (S + 1)/S times as large as these classical ones.", "With a U the couplings and magnons may still be too strong. Classical spins order too low, which can hide that in the temperature.", "The remaining notes are on the crystal's structure and ground state.", "In our tests on five chlorides and bromides, the gap in r²SCAN with a U was up to 1.5 eV too narrow. We have tested no fluoride, whose gap may be several eV too narrow.", "r²SCAN+U can choose the wrong magnetic order, or give one to a crystal that really has none."], "caution": "The crystal's structure or ground state is in some doubt; see the notes after the results.", "values": {"neel_temperature_K": 2.6, "mean_field_temperature_K": 3.5, "curie_weiss_temperature_K": 0.29, "model_keeps_the_order": true, "magnon_bandwidth_meV": 1.1, "fastest_magnon_speed_km_per_s": 0.28, "mean_spins_with_what_they_induce_μB": {"Cr": 2.0}, "chief_couplings": [{"pair": "Cr–Cr", "distance_Å": 4.5, "neighbours": 2, "spins": "opposed", "J_meV": -0.18}, {"pair": "Cr–Cr", "distance_Å": 4.78, "neighbours": 6, "spins": "parallel", "J_meV": 0.08}, {"pair": "Cr–Cr", "distance_Å": 6.57, "neighbours": 6, "spins": "opposed", "J_meV": -0.01}, {"pair": "Cr–Cr", "distance_Å": 6.57, "neighbours": 6, "spins": "opposed", "J_meV": 0.0}, {"pair": "Cr–Cr", "distance_Å": 8.28, "neighbours": 6, "spins": "parallel", "J_meV": 0.0}, {"pair": "Cr–Cr", "distance_Å": 9.01, "neighbours": 2, "spins": "parallel", "J_meV": 0.0}]}, "structure": {"cell": {"a": 4.783, "c": 4.504}, "sites": [["Mg", "1a", 0, 0, 0], ["Cr", "1d", "1/3", "2/3", 0.5], ["F", "6l", 0.0294, 0.352, 0.2614]], "relaxed_in": "r²SCAN+U (U = 1 eV on Cr)", "starting_structure": "a calculated one from the Alexandria database"}, "ground_state": {"method": "r²SCAN+U", "program": "dft", "energy_above_hull_meV_per_atom": 21, "magnetic_order": "antiferromagnetic", "kind_of_order_is_decided_in_this_method": false}, "notes_on_the_results": {"notes": ["They are fitted to E = −Σ J e·e over pairs of unit vectors, so a positive J favours parallel spins. There are 6 couplings, out to 9.0 Å, which take in those of longer bonds. The fit misses the energies by 0.00 meV per spin, where those energies span 0.70 meV per spin.", "All of one atom's couplings add up to: Cr +0.90 meV. In such a sum each counts as positive where it favours this order. In the model, parallel spins lie 0.41 meV per spin above this order, with the structure held.", "In the model this order is stable against every small turn, so no spiral, canting or other order lies lower.", "The remaining notes are on the crystal's structure and ground state.", "The crystal lies 21 meV per atom above another structure of this formula, a measured one (COD 1525281) in space group R-3.", "The magnetic order is undecided, since the lowest states are too close to rank with confidence.", "The gap depends on the order: in r²SCAN+U and on the same k-points, another state, with a net moment of 2.0 μB per formula unit, has a gap that is 0.18 eV narrower."]}, "run_times": {"this_property": ["r²SCAN+U single point, 6 runs (16 atoms, spin-polarised): from 15 s to 26 s (both of those: 75 k-points) on 4 vCPUs, summing to 1.9 min.", "r²SCAN+U single point, 12 runs (32 atoms, spin-polarised): from 10 s (36 k-points) to 40 s (32 k-points) on 16 vCPUs, summing to 3.6 min.", "UppASD, classical Heisenberg Monte Carlo temperature scan with the model's ground state and spin waves (2 spins and 28 couplings per cell, supercells of some thousands of spins): 23 s on 16 vCPUs (AMD EPYC).", "Together these used 72 vCPU-minutes."]}}